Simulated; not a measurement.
{"formula": "La2Mn2O7", "space_group": "Fd-3m", "property": "magnetic ground state among collinear orders", "method": {"name": "r²SCAN+U (U = 1.7 eV on Mn)", "program": "dft", "known_error": "On oxides and halides with a U in our tests, it told rightly whether a magnet has a net moment or is an antiferromagnet in 158 of 184, missed measured ordered moments by 0.3 μB on average, and gave an order to 10 of 11 that really have none. Its competing phases and elements may have used any of our builds. Put on one zero, their energies agreed within 0.13 meV per atom in nine of ten, but about one magnetic run in fifty ended in another state."}, "notes": ["The moments are spins alone, and a site's is that within a sphere whose radius is about 0.4 of its atom's shortest bond.", "A label such as O2 counts that element's sites, in the structure's order.", "In our tests on oxides, the gap in r²SCAN with a U missed measured ones by 0.5 eV on average, and was about as often too wide as too narrow."], "caution": "Some of these results are doubtful; see the notes after them.", "structure": {"origin_choice": 2, "cell": {"a": 10.285}, "sites": [["La", "16c", 0, 0, 0], ["Mn", "16d", 0.5, 0.5, 0.5], ["O", "8a", 0.125, 0.125, 0.125], ["O", "48f", 0.4286, 0.125, 0.125]], "relaxed_in": "r²SCAN+U (U = 1.7 eV on Mn)", "starting_structure": "a guess, made by putting other elements into another crystal's structure, and relaxing or resizing it with learned potentials"}, "values": {"magnetic_order": "ferromagnetic", "kind_of_order_is_decided_in_this_method": true, "net_moment_μB_per_formula_unit": 6.0, "magnetisation_T": 0.51, "site_moments_μB": {"Mn": 2.8, "O2": -0.05}, "list_of_orders": [{"order": "parallel spins", "energy_meV_per_magnetic_atom": 0}, {"order": "spins opposed in 1/4 of the Mn–Mn pairs at 3.64 Å and half at 6.30 Å", "energy_meV_per_magnetic_atom": 8.2}, {"order": "spins opposed in 1/3 of the Mn–Mn pairs at 3.64 Å and 2/3 at 6.30 Å", "energy_meV_per_magnetic_atom": 11.1}, {"order": "spins opposed in 2/3 of the Mn–Mn pairs at 3.64 Å and 2/3 at 6.30 Å", "energy_meV_per_magnetic_atom": 19.9}]}, "ground_state": {"method": "r²SCAN+U", "program": "dft", "energy_above_hull_meV_per_atom": 80}, "notes_on_the_results": {"notes": ["By their coarse meshes of k-points, the list's energies can be several meV off.", "Another structure of this formula, one from our own calculations in space group Cmc2_1, lies 63 meV per atom below the crystal.", "This is the lowest state found from six collinear starts. The list's distances and energies, per Mn, are from rougher runs with fewer k-points, on the structure relaxed from parallel spins. With the two compared states relaxed and with the full k-points, the best other state lies 7.8 meV per Mn higher. The gap depends on the magnetic order: on the k-points of the final runs in r²SCAN+U, an order with opposed spins at +7.8 meV per Mn has a gap about 0.3 eV wider than the given order's. The list leaves out further states, from +22 up."]}}